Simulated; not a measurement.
{"series": "Ions by the loss of NEtMe from Hf(NEtMe)ₙ, in the gas", "what_changes": "the number of NEtMe ligands, n", "about": "These values are gathered from the members' own records, and the series may have further members that aren't given here. A pair of members is compared in the methods that have both. The methods disagree on it if two put it in opposite orders, each by more than any stated margin, and it's otherwise too close to tell if one is within that margin. Signs are counted likewise. A percentage is null where the mean size is within the margin. Agreement between methods doesn't show that they're right.", "quantities": [{"quantity": "the threshold at 0 K of dissociative attachment, with the electron on what is lost, in eV", "methods_and_checks": ["A threshold is the least energy that an electron has to bring for the parts at rest, with no barrier or resonance calculated, and a negative one means that the step gives out energy. Single points in PySCF, in a triple-zeta basis with diffuse functions (quadruple zeta for CCSD(T)), on ωB97X-D3(BJ) structures, with a shared spin–orbit shift and, unless the value is vertical, zero-point energy. A member may never have been made. Each ion has the lowest form that any start reached. Other isomers weren't searched for, and may lie lower. Thresholds of attachment aren't checked against measurements."], "members": [{"member": "e⁻ + Hf(NEtMe) → Hf + NEtMe⁻", "note": "One determinant may give only part of the spin–orbit lowering of the free Hf, so thresholds that produce it may be too high.", "ωB97M-V": 3.26, "PBE0-D3(BJ)": 3.35, "r²SCAN-D4": 3.31, "B2GP-PLYP-D3(BJ)": 3.43, "CCSD(T)": 3.36}, {"member": "e⁻ + Hf(NEtMe)2 → Hf(NEtMe) + NEtMe⁻", "ωB97M-V": 3.21, "PBE0-D3(BJ)": 3.19, "r²SCAN-D4": 3.03, "B2GP-PLYP-D3(BJ)": 3.38}, {"member": "e⁻ + Hf(NEtMe)3 → Hf(NEtMe)2 + NEtMe⁻", "ωB97M-V": 3.21, "PBE0-D3(BJ)": 3.39, "r²SCAN-D4": 3.57, "B2GP-PLYP-D3(BJ)": 3.31}, {"member": "e⁻ + Hf(NEtMe)4 → Hf(NEtMe)3 + NEtMe⁻", "ωB97M-V": 3.6, "PBE0-D3(BJ)": 3.44, "r²SCAN-D4": 3.31, "B2GP-PLYP-D3(BJ)": 3.64}], "agreement": {"margin": 0.05, "all methods": {"on_each_member's_sign": {"agree": 4, "disagree": 0}, "on_each_pair's_order": {"agree": 1, "disagree": 3, "too_close_to_tell": 2}}, "PBE0-D3(BJ) against ωB97M-V": {"on_each_member's_sign": {"agree": 4, "disagree": 0}, "on_each_pair's_order": {"agree": 2, "disagree": 0, "too_close_to_tell": 4}, "mean_difference": 0.0225, "mean_absolute_difference_as_percent_of_the_mean_size": 3.4, "mean_absolute_difference_in_changes_between_members_as_percent_of_their_mean_size": 92.6}, "r²SCAN-D4 against ωB97M-V": {"on_each_member's_sign": {"agree": 4, "disagree": 0}, "on_each_pair's_order": {"agree": 1, "disagree": 1, "too_close_to_tell": 4}, "mean_difference": -0.015, "mean_absolute_difference_as_percent_of_the_mean_size": 6.6, "mean_absolute_difference_in_changes_between_members_as_percent_of_their_mean_size": 178.7}, "B2GP-PLYP-D3(BJ) against ωB97M-V": {"on_each_member's_sign": {"agree": 4, "disagree": 0}, "on_each_pair's_order": {"agree": 3, "disagree": 0, "too_close_to_tell": 3}, "mean_difference": 0.12, "mean_absolute_difference_as_percent_of_the_mean_size": 3.6, "mean_absolute_difference_in_changes_between_members_as_percent_of_their_mean_size": 37.7}}}, {"quantity": "the threshold at 0 K of dissociative ionisation, in eV", "methods_and_checks": ["A threshold is the least energy that an electron has to bring for the parts at rest, with no barrier or resonance calculated, and a negative one means that the step gives out energy. Single points in PySCF, in a triple-zeta basis with diffuse functions (quadruple zeta for CCSD(T)), on ωB97X-D3(BJ) structures, with a shared spin–orbit shift and, unless the value is vertical, zero-point energy. A member may never have been made. Each ion has the lowest form that any start reached. Other isomers weren't searched for, and may lie lower. The check that follows covers only the members that are marked as within it. On 16 measured thresholds of dissociative ionisation (of halomethanes, three hydrides and three carbonyls), ωB97M-V is off by a mean of 0.25 eV (2.1%), which passes the limit of 3% that was set beforehand, as do its trends."], "members": [{"member": "e⁻ + Hf(NEtMe) → Hf⁺ + NEtMe + 2 e⁻", "note": "In ωB97M-V, Hf⁺ is a mixture of spins (⟨S²⟩ is 0.91, against 0.75 for a pure doublet), and no energy is corrected for that. One determinant may give only part of the spin–orbit lowering of the free Hf⁺, so thresholds that produce it may be too high.", "ωB97M-V": 10.28, "PBE0-D3(BJ)": 10.42, "r²SCAN-D4": 10.36, "B2GP-PLYP-D3(BJ)": 10.5, "CCSD(T)": 10.42}, {"member": "e⁻ + Hf(NEtMe)2 → Hf(NEtMe)⁺ + NEtMe + 2 e⁻", "ωB97M-V": 9.59, "PBE0-D3(BJ)": 9.49, "r²SCAN-D4": 9.32, "B2GP-PLYP-D3(BJ)": 9.69}, {"member": "e⁻ + Hf(NEtMe)3 → Hf(NEtMe)2⁺ (rearranged) + NEtMe + 2 e⁻", "note": "Hf(NEtMe)2⁺ has 2 new Hf–C contacts at a bonding distance (2.64 Å). So this value isn't comparable with an intact ion's.", "ωB97M-V": 9.09, "PBE0-D3(BJ)": 8.96, "r²SCAN-D4": 8.9, "B2GP-PLYP-D3(BJ)": 9.13}, {"member": "e⁻ + Hf(NEtMe)4 → Hf(NEtMe)3⁺ (rearranged) + NEtMe + 2 e⁻", "note": "Hf(NEtMe)3⁺ has 2 new Hf–C contacts at a bonding distance (2.69 Å). So this value isn't comparable with an intact ion's.", "ωB97M-V": 8.98, "PBE0-D3(BJ)": 8.75, "r²SCAN-D4": 8.63, "B2GP-PLYP-D3(BJ)": 8.95}], "agreement": {"margin": 0.05, "all methods": {"on_each_member's_sign": {"agree": 4, "disagree": 0}, "on_each_pair's_order": {"agree": 6, "disagree": 0}}, "PBE0-D3(BJ) against ωB97M-V": {"on_each_member's_sign": {"agree": 4, "disagree": 0}, "on_each_pair's_order": {"agree": 6, "disagree": 0}, "mean_difference": -0.08, "mean_absolute_difference_as_percent_of_the_mean_size": 1.6, "mean_absolute_difference_in_changes_between_members_as_percent_of_their_mean_size": 25.9}, "r²SCAN-D4 against ωB97M-V": {"on_each_member's_sign": {"agree": 4, "disagree": 0}, "on_each_pair's_order": {"agree": 6, "disagree": 0}, "mean_difference": -0.182, "mean_absolute_difference_as_percent_of_the_mean_size": 2.3, "mean_absolute_difference_in_changes_between_members_as_percent_of_their_mean_size": 31.1}, "B2GP-PLYP-D3(BJ) against ωB97M-V": {"on_each_member's_sign": {"agree": 4, "disagree": 0}, "on_each_pair's_order": {"agree": 6, "disagree": 0}, "mean_difference": 0.0825, "mean_absolute_difference_as_percent_of_the_mean_size": 1.0, "mean_absolute_difference_in_changes_between_members_as_percent_of_their_mean_size": 18.4}}}, {"quantity": "the threshold at 0 K of dissociative attachment, with the electron on what remains, in eV", "methods_and_checks": ["A threshold is the least energy that an electron has to bring for the parts at rest, with no barrier or resonance calculated, and a negative one means that the step gives out energy. Single points in PySCF, in a triple-zeta basis with diffuse functions (quadruple zeta for CCSD(T)), on ωB97X-D3(BJ) structures, with a shared spin–orbit shift and, unless the value is vertical, zero-point energy. A member may never have been made. Each ion has the lowest form that any start reached. Other isomers weren't searched for, and may lie lower. Thresholds of attachment aren't checked against measurements."], "members": [{"member": "e⁻ + Hf(NEtMe)3 → Hf(NEtMe)2⁻ + NEtMe", "ωB97M-V": 3.76, "PBE0-D3(BJ)": 3.72, "r²SCAN-D4": 3.71, "B2GP-PLYP-D3(BJ)": 3.9}, {"member": "e⁻ + Hf(NEtMe)4 → Hf(NEtMe)3⁻ + NEtMe", "ωB97M-V": 4.1, "PBE0-D3(BJ)": 3.9, "r²SCAN-D4": 3.79, "B2GP-PLYP-D3(BJ)": 4.07}], "agreement": {"margin": 0.05, "all methods": {"on_each_member's_sign": {"agree": 2, "disagree": 0}, "on_each_pair's_order": {"agree": 1, "disagree": 0}}, "PBE0-D3(BJ) against ωB97M-V": {"on_each_member's_sign": {"agree": 2, "disagree": 0}, "on_each_pair's_order": {"agree": 1, "disagree": 0}, "mean_difference": -0.12, "mean_absolute_difference_as_percent_of_the_mean_size": 3.1, "mean_absolute_difference_in_changes_between_members_as_percent_of_their_mean_size": 47.1}, "r²SCAN-D4 against ωB97M-V": {"on_each_member's_sign": {"agree": 2, "disagree": 0}, "on_each_pair's_order": {"agree": 1, "disagree": 0}, "mean_difference": -0.18, "mean_absolute_difference_as_percent_of_the_mean_size": 4.6, "mean_absolute_difference_in_changes_between_members_as_percent_of_their_mean_size": 76.5}, "B2GP-PLYP-D3(BJ) against ωB97M-V": {"on_each_member's_sign": {"agree": 2, "disagree": 0}, "on_each_pair's_order": {"agree": 1, "disagree": 0}, "mean_difference": 0.055, "mean_absolute_difference_as_percent_of_the_mean_size": 2.2, "mean_absolute_difference_in_changes_between_members_as_percent_of_their_mean_size": 50.0}}}]}